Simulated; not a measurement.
{"title": "On GaN(0001), with three Cl for every four top Ga atoms, one Ga atom takes 2 OCH₃ in exchange for the surface's halide", "sort": "ligand exchange", "process": "A model of a step in thermal atomic layer etching. Materials and reagents are varied systematically, so this pair needn't be a known or workable etch.", "surface": "GaN(0001), with three Cl for every four top Ga atoms. The reacting atom is one of the top Ga atoms, chosen for its bonds to Cl. It starts with 3 N and 2 Cl as neighbours, of which no Cl is terminal.", "notation": "Each energy is that of its equation's right side less the left, so it's negative where energy is released. What isn't in square brackets is a gas.", "series": [{"series": "On chlorides, heavier halides and chlorinated surfaces, a metal atom takes 2 OCH₃ in exchange for the surface's halide", "what_changes": "the surface", "here": "GaN(0001), with three Cl for every four top Ga atoms"}, {"series": "On GaN(0001), with three Cl for every four top Ga atoms, one Ga atom takes 2 of an anionic ligand in exchange for the surface's halide", "what_changes": "the ligand", "here": "OCH₃"}, {"series": "On GaN(0001), with three Cl for every four top Ga atoms, one Ga atom takes one OCH₃ after another", "what_changes": "their number", "here": 2}], "method": {"slab": "The slab was cut from the bulk crystal, with 4 bilayers, and H on three in four of the back's N atoms, which fills its bands. The lowest 2 bilayers and those H are held. For this record DFT relaxed all but the 57 held atoms of the slab's 114 (Ga₄₈N₄₈H₉Cl₉), in a periodic cell of 11.01 by 11.01 Å at 120° (1.05 nm²) that is 32.5 Å high.", "dft": "Plane-wave PAW DFT in our DFT code, with a cutoff of 570 eV (around which the plane waves fade out), a 2×2 mesh of k-points shifted from Γ by 0.5 and 0.5 of a step, Gaussian smearing of 0.02 eV and a dipole correction. Each gas is one molecule in a box, at the same cutoff. Structures were converged on r²SCAN+rVV10's own forces, to 0.03 eV/Å unless a doubt says otherwise, by our optimiser, in which a learned potential only chooses the next point. Each energy is then a single point with a search for lower electronic states, magnetic ones included. The values in HSE06-D3(BJ), rev-vdW-DF2, RPBE and ωB97M-V are such single points on r²SCAN+rVV10's structures, and not those methods' own minima or saddles. RPBE has no dispersion term, so can put a state that dispersion binds, as it does a large adsorbed molecule, far too high.", "search": "Each changed surface was searched with the potential PET-MAD-S 1.6, learned from r²SCAN without spin, with D3(BJ) added, in 144 to 432 relaxations from random starts, short hot dynamics, ligands placed anew and hops of anions. Only forms in which every ligand is whole and bonded to the reacting atom, and no other metal atom has moved by over 1.6 Å, were counted. Those counts include a deeper search, from new starts and with more moves of anions, for the surface with 2 OCH₃ on its Ga atom and 2 Cl fewer. Molecules' shapes and spins were searched with the learned potential OrbMol-v2. DFT relaxed the lowest one or few of each, and its own lowest is given. A lower form may exist."}, "known_errors": ["This sort missed our check against the temperatures at which chlorosilanes and TiCl₄ begin to etch fluoride powders, which tests only an order. Over 17 cases, the energy of an atom's whole removal from one flat face in r²SCAN+rVV10 put 28 of 38 like pairs (74%) in the measured order, where the mark was 75% and chance gives 50%. Those cases rest on seven slabs, and no other ligand or sort of surface was tested.", "A search with twice the effort and another seed led DFT to a form of one of the changed surfaces over 0.1 eV lower in 11 of 46 repeated cases (by up to 1.33 eV). Those repeats were made without any deeper search. On halides, slabs with 1.5 to 2.1 times the atoms changed 12 cases' energies by 0.076 eV on average (2.1% of their mean size), and by at most 0.22. VASP, on the same structures and where it found the same total moments, changed 26 cases' energies by 0.035 eV on average (1.3% of their mean size), and by at most 0.18. A finer k-mesh changed 24 cases' energies by 0.007 eV on average (0.2% of their mean size), and by at most 0.08.", "With two or more ligands on the atom, one search alone can miss a far lower form. ", "Molecules and crystals passed our check of the changes between like cases, against measured or tabulated enthalpies, which include the vibrations that these energies lack. r²SCAN+rVV10's mean errors, with their shares of the enthalpies' mean size, were 0.17 eV (5%) for 19 sublimations of halides, 0.10 eV (9%) for 13 gaseous dimers and adducts, 0.31 eV (33%) for 9 gas reactions that each exchange two to four F for Cl (half of it from InF₃ alone) and 0.33 eV (35%) for 4 reactions that form gaseous acetylacetonates. In the first two groups its values mostly lie above the enthalpies. On r²SCAN+rVV10's structures the four shares were 4, 8, 50 and 52% in HSE06-D3(BJ); 11, 10, 39 and 46% in rev-vdW-DF2; 43, 42, 41 and 53% in RPBE; 4, 5, 35 and 24% in ωB97M-V.", "Energies are electronic ones, extrapolated to no smearing, with no zero-point, thermal or entropy terms and no spin–orbit coupling. They hold for this slab and coverage, and the slab's size wasn't varied for this case.", "These are differences between minima. No barrier was calculated, nor any decomposition of the ligands, and each gas is the one written molecule, though some would condense or form larger ones."], "doubts": ["The slab is undoped, so the field of the crystal's spontaneous polarisation isn't screened by carriers."], "values": [{"quantity": "energy to take up the last ligand from its acid", "definition": "[the surface with 1 OCH₃ on its Ga atom and 1 Cl fewer] + CH₃OH → [the surface with 2 OCH₃ on its Ga atom and 2 Cl fewer] + HCl", "eV": {"r²SCAN+rVV10": 0.19, "HSE06-D3(BJ)": 0.35, "rev-vdW-DF2": 0.17, "RPBE": 0.39, "ωB97M-V": 0.22}, "agreement": "The 4 methods with dispersion agree on the sign, and span 0.18 eV, or 95% of r²SCAN+rVV10's value. RPBE, without dispersion, has the same sign as r²SCAN+rVV10."}], "notes": ["With 1 OCH₃, 3 of the surface's own Cl have gone to new sites, and that state's energy includes this, on which the methods can differ much.", "In the search for the surface with 2 OCH₃ on its Ga atom and 2 Cl fewer, the learned potential met a form 0.12 eV below its own lowest, in which a ligand was no longer bonded to the reacting atom, and which DFT didn't calculate. That form was passed over, so the state may be metastable.", "With 2 OCH₃, 2 of the surface's own Cl have gone to new sites, and that state's energy includes this, on which the methods can differ much.", "With 2 OCH₃, a ligand is mainly bonded to a neighbouring Ga atom."], "states": {"about": "All of these are r²SCAN+rVV10's, unless a key names another method. An atom's number is its place in the cell, and a bonded neighbour is any atom within about 1.3 times the sum of the covalent radii. A slab's gap and edges are those of the whole thin slab at its k-points, surface states and underside included, so they aren't the material's own. Those points omit Γ, so they can overstate even the slab's gap, and serve only to compare states. The dipole is the whole cell's, and is positive where its positive end is on top. Numbers differ from state to state. Positions are those of the reacting atom, its ligands and their bonded neighbours, or of the atoms around a vacancy, with the vacuum along +z.", "each": [{"state": "the starting surface", "formula": "Ga₄₈N₄₈H₉Cl₉", "bonded_neighbours_Å": {"Ga90": "N74 1.95, N78 1.97, N81 1.98, Cl111 2.58, Cl107 2.64"}, "bonds_that_tie_it_to_the_surface_Å": {"Ga90": [1.95, 1.97, 1.98, 2.58, 2.64]}, "bader_charges_e": {"Ga90": 1.68}, "gap_eV": {"r²SCAN+rVV10": 3.03, "HSE06-D3(BJ)": 3.75}, "band_edges_from_the_vacuum_eV": {"r²SCAN+rVV10": {"highest_filled": -7.92, "lowest_empty": -4.89}, "HSE06-D3(BJ)": {"highest_filled": -8.5, "lowest_empty": -4.75}}, "dipole_e_Å": -2.03, "positions_Å": "N74 3.71 -0.10 14.73; N78 3.63 3.10 14.79; N81 6.39 1.68 14.70; Ga90 4.57 1.50 15.44; Cl107 2.76 0.96 17.29; Cl111 6.00 0.35 17.26"}, {"state": "the surface with 1 OCH₃ on its Ga atom and 1 Cl fewer", "formula": "Ga₄₈CH₁₂N₄₈OCl₈", "other_starts_relaxed_by_dft_lie_higher_by_eV": [0.0, 0.0, 0.0], "bonded_neighbours_Å": {"Ga90": "N78 1.94, N81 1.97, N74 1.98, O114 1.98"}, "bonds_that_tie_it_to_the_surface_Å": {"Ga90": [1.94, 1.97, 1.98]}, "ligands'_bonds_to_metal_atoms_Å": ["OCH₃: O114–Ga90 1.98, O114–Ga94 2.08"], "rise_from_its_starting_place_Å": -0.03, "bader_charges_e": {"Ga90": 1.74, "O114": -1.23, "sum over the ligands": -0.63}, "gap_eV": {"r²SCAN+rVV10": 3.03, "HSE06-D3(BJ)": 3.75}, "dipole_e_Å": -1.81}, {"state": "the surface with 2 OCH₃ on its Ga atom and 2 Cl fewer", "formula": "Ga₄₈C₂H₁₅N₄₈O₂Cl₇", "other_starts_relaxed_by_dft_lie_higher_by_eV": [0.08, 0.08, 0.08], "bonded_neighbours_Å": {"Ga90": "N81 1.94, N74 1.97, N78 1.98, O113 1.99"}, "bonds_that_tie_it_to_the_surface_Å": {"Ga90": [1.94, 1.97, 1.98]}, "ligands'_bonds_to_metal_atoms_Å": ["OCH₃: O113–Ga90 1.99, O113–Ga91 2.09", "OCH₃: O118–Ga86 2.15, O118–Ga90 2.51, O118–Ga93 2.00"], "rise_from_its_starting_place_Å": -0.02, "bader_charges_e": {"Ga90": 1.75, "O113": -1.23, "O118": -1.22, "sum over the ligands": -1.28}, "gap_eV": {"r²SCAN+rVV10": 3.02, "HSE06-D3(BJ)": 3.75}, "band_edges_from_the_vacuum_eV": {"r²SCAN+rVV10": {"highest_filled": -7.14, "lowest_empty": -4.12}, "HSE06-D3(BJ)": {"highest_filled": -7.71, "lowest_empty": -3.96}}, "dipole_e_Å": -1.58, "positions_Å": "N74 3.74 0.01 14.77; N78 3.54 3.13 14.71; N81 6.42 1.59 14.66; Ga86 4.72 -1.55 15.47; Ga90 4.64 1.64 15.42; Ga91 4.55 4.62 15.48; Ga93 7.24 0.01 15.40; O113 5.13 3.05 16.74; C114 4.98 3.02 18.16; H115 3.94 2.78 18.43; H116 5.64 2.27 18.58; H117 5.24 4.00 18.57; O118 5.77 -0.17 16.75; C119 5.96 -0.41 18.15; H120 4.98 -0.47 18.63; H121 6.50 -1.35 18.31; H122 6.54 0.40 18.59"}, {"state": "CH₃OH", "formula": "CH₄O", "bonded_neighbours_Å": {"H1": "O2 0.96"}, "bader_charges_e": {"H1": 0.56, "O2": -1.11}}, {"state": "HCl", "formula": "HCl", "bonded_neighbours_Å": {"H1": "Cl2 1.28"}, "bader_charges_e": {"H1": 0.29, "Cl2": -0.29}}]}, "run_times": ["r²SCAN+rVV10 relaxation in our DFT code, with the learned potential PET-MAD choosing the steps, 9 runs (114 to 122 atoms): 104 to 712 s each on 16 vCPUs (AMD EPYC, Intel Xeon).", "r²SCAN+rVV10 single point in our DFT code, with a search for lower electronic states, 9 runs (114 to 122 atoms): 189 to 455 s each on 16 vCPUs (AMD EPYC, AMD EPYC 9755, Intel Xeon, Intel Xeon 6975P-C, Intel Xeon Platinum 8375C).", "search for low forms with the learned potential PET-MAD and D3(BJ), 4 runs (114 to 122 atoms): 1,153 to 3,644 s each on 16 vCPUs (AMD EPYC).", "rev-vdW-DF2 single point in our DFT code, with a search for lower electronic states, 3 runs (114 to 122 atoms): 173 to 187 s each on 16 vCPUs (Intel Xeon, Intel Xeon 6975P-C).", "RPBE single point in our DFT code, with a search for lower electronic states, 3 runs (114 to 122 atoms): 128 to 169 s each on 16 vCPUs (AMD EPYC, Intel Xeon 6975P-C).", "HSE06-D3(BJ) single point in our DFT code, with a search for lower electronic states, 3 runs (114 to 122 atoms): 27 to 35 s each on one H100.", "ωB97M-V single point in our DFT code, with a search for lower electronic states, 3 runs (114 to 122 atoms): 75 to 78 s each on one H100.", "search for a molecule's low forms with the learned potential OrbMol-v2, 2 runs (2 to 6 atoms): 9 s each on 8 vCPUs (AMD EPYC, Intel Xeon).", "r²SCAN+rVV10 relaxation of a molecule in our DFT code, with the learned potential OrbMol-v2 choosing the steps, 2 runs (2 to 6 atoms): 13 to 14 s each on 16 vCPUs (AMD EPYC).", "r²SCAN+rVV10 single point of a molecule in our DFT code, with a search for lower electronic states, 2 runs (2 to 6 atoms): 37 to 38 s each on 8 vCPUs (AMD EPYC).", "rev-vdW-DF2 single point of a molecule in our DFT code, with a search for lower electronic states, 2 runs (2 to 6 atoms): 20 to 21 s each on 8 vCPUs (AMD EPYC).", "RPBE single point of a molecule in our DFT code, with a search for lower electronic states, 2 runs (2 to 6 atoms): 9 to 15 s each on 8 vCPUs (AMD EPYC).", "HSE06-D3(BJ) single point of a molecule in our DFT code, with a search for lower electronic states, 2 runs (2 to 6 atoms): 17 to 24 s each on 8 vCPUs (AMD EPYC).", "ωB97M-V single point of a molecule in our DFT code, with a search for lower electronic states, 2 runs (2 to 6 atoms): 60 to 80 s each on 8 vCPUs (AMD EPYC)."]}